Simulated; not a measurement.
{"formula": "Mg2Zn2Ga", "space_group": "Immm", "property": "relaxed structure and formation energy", "method": {"name": "r²SCAN", "program": "dft", "known_error": "On alloys and other crystals with few anions or none in our tests, it missed measured formation enthalpies by 0.05 eV per atom and volumes by 1.5% on average. Its competing phases and elements may have used any of our builds. Put on one zero, their energies agreed within 0.13 meV per atom in nine of ten, but about one magnetic run in fifty ended in another state."}, "notes": ["A learned potential took the relaxation's first steps, and DFT finished it. No distortion of lower symmetry was looked for, except any that an order of spins or orbitals brings, so the crystal may be unstable against one.", "The hull is built from a list of measured and predicted phases of these elements, in the same method. Most of those were relaxed by a learned potential and then loosely by DFT, which in a few left the potential's cell as it was.", "The states at the Fermi level are averaged over about 0.1 eV.", "The formation energy is relative to hcp Mg, hcp Zn and α-Ga.", "Our list of phases has no other structure of this formula, so none was compared."], "structure": {"cell": {"a": 4.176, "b": 5.11, "c": 8.387}, "sites": [["Mg", "4i", 0, 0, 0.3024], ["Zn", "4g", 0, 0.2645, 0], ["Ga", "2b", 0, 0.5, 0.5]], "relaxed_in": "r²SCAN", "before_relaxation": {"source": "a calculated one from the Alexandria database", "space_group": "Immm", "cell": {"a": 4.236, "b": 5.227, "c": 8.362}, "sites": [["Mg", "4i", 0, 0, 0.3041], ["Zn", "4g", 0, 0.2666, 0], ["Ga", "2b", 0, 0.5, 0.5]]}}, "values": {"formation_energy_eV_per_atom": -0.105, "energy_above_hull_meV_per_atom": 63, "cohesive_energy_eV_per_atom": 1.95, "band_gap_eV": 0.0, "states_at_fermi_level_per_eV_per_atom": 0.24, "unenhanced_sommerfeld_coefficient_mJ_per_K2_per_mol_of_atoms": 0.56, "density_g_per_cm3": 4.62, "volume_Å3_per_atom": 17.9, "magnetic_order": "none", "dimensions_of_bonding": 3, "is_polar": false, "nearest_neighbours_Å": {"Zn–Zn": 2.41, "Zn–Ga": 2.49, "Mg–Zn": 2.87}, "neighbours": {"Mg": "6 Zn (2 at 2.87 and 4 at 2.93 Å), 4 Ga (2 at 3.05 and 2 at 3.29 Å) and 5 Mg (1 at 3.32 and 4 at 3.41 Å)", "Zn": "2 Zn at 2.41 and 2.70 Å, 2 Ga at 2.49 Å and 6 Mg (2 at 2.87 and 4 at 2.93 Å)", "Ga": "4 Zn at 2.49 Å and 8 Mg (4 at 3.05 and 4 at 3.29 Å) [distorted icosahedron]"}, "lowest_mixture_of_other_formulas": [{"formula": "MgZn2", "space_group": "P6_3/mmc", "share_of_atoms": 0.6, "formation_energy_eV_per_atom": -0.165, "structure_is_from": "the Materials Project"}, {"formula": "MgGa", "space_group": "Cmcm", "share_of_atoms": 0.4, "formation_energy_eV_per_atom": -0.173, "structure_is_by_analogy": true}], "energy_above_that_mixture_meV_per_atom": 63}, "notes_on_the_results": {"notes": ["No lower state came from starting with parallel spins."]}, "run_times": {"relaxation_and_ground_state": ["The learned potential PET-MAD, first guess at the structure, which DFT may not use (5 atoms): 13 s on 4 vCPUs (AMD EPYC).", "r²SCAN single point, 5 runs (5 atoms): from 7 s (432 k-points, light settings) to 12 s (960 k-points) on 4 vCPUs (AMD EPYC), summing to 48 s.", "r²SCAN relaxation (5 atoms, 480 k-points, 5 steps): 10 s on 4 vCPUs (AMD EPYC).", "r²SCAN relaxation (5 atoms, 960 k-points, 5 steps): 10 s on 16 vCPUs (AMD EPYC).", "r²SCAN single point with band energies (5 atoms, 576 k-points, bands at 369 k-points): 9 s on 4 vCPUs (AMD EPYC).", "Together these used 8.0 vCPU-minutes."]}}